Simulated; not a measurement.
{"formula": "LiPaPN", "space_group": "P4/nmm", "property": "orbital make-up of the electronic states", "method": {"name": "r²SCAN, with Löwdin's projections of the states", "program": "our DFT code", "known_error": "In our tests on 61 crystals, our DFT code and VASP agreed within 0.05 eV on a centre and 1 point on a share nine times in ten, but another choice of orbitals often changes a share by 10 to 60% of itself, and typically moves a centre by 0.1 eV, or by 0.3 for an early metal's d and 0.7 for a metal's p."}, "notes": ["Our DFT code projects the states on free atoms' orbitals, made orthogonal by Löwdin's method, and our own script averages over energy, so counts and shares are approximate.", "A shell's centre is the mean energy of the middle 80% of its filled states, over all its element's atoms, and its marks are the means around their 10% and 90% points. Its count includes its share of the bonds, so a formally empty shell has one too.", "What a shell has below the lowest energy that is counted, as in the 2s bands of N, O and F, is left out, so its count can be short.", "Energies are from the valence-band top, and states are counted down to −12 eV. A shell may have gaps between its marks, so its centre is a mean and needn't be a level. Weight in a distant band can pull a mark far out, and the centre too.", "In reality the 5f states of Pa are much changed by spin–orbit coupling and by correlation, which are left out, so their figures are only a rough guide.", "The shares of the highest filled and the lowest empty state are means over any states that are degenerate with them. Those within 0.3 eV can differ, since a flatter band nearby can outweigh that state.", "The rest of the states lies in shells that aren't named, such as most elements' outer s, or in no orbital, as between the atoms. Most metals' empty p shells aren't projected on, so their neighbours' counts and shares take in part of that weight.", "The d shell of Pa is wide enough to take in part of the neighbours' states, so its weight in the filled states can be too high.", "The remaining notes are on the crystal's structure and ground state.", "Few compounds of Pa have been made, so a missing competing phase is likelier than usual.", "The ground state's two gaps alone don't show whether spin–orbit coupling has inverted the bands."], "caution": "The crystal's structure or ground state is in some doubt; see the notes after the results.", "structure": {"origin_choice": 2, "cell": {"a": 3.821, "c": 8.618}, "sites": [["Li", "2a", 0.75, 0.25, 0], ["Pa", "2c", 0.25, 0.25, 0.3572], ["P", "2c", 0.25, 0.25, 0.811], ["N", "2b", 0.75, 0.25, 0.5]], "relaxed_in": "r²SCAN", "starting_structure": "a calculated one from the Alexandria database"}, "values": {"filled_shells": {"Pa 6d": {"electrons_per_atom": 2.1, "centre_eV": -4.17, "lower_mark_eV": -8.0, "upper_mark_eV": -1.7}, "Pa 5f": {"electrons_per_atom": 1.6, "centre_eV": -2.38, "lower_mark_eV": -4.5, "upper_mark_eV": -1.0}, "P 3p": {"electrons_per_atom": 4.1, "centre_eV": -2.02, "lower_mark_eV": -3.8, "upper_mark_eV": -1.0}, "N 2p": {"electrons_per_atom": 3.6, "centre_eV": -3.83, "lower_mark_eV": -5.1, "upper_mark_eV": -2.0}}, "shares_within_0.3_eV_of_the_valence_band_top_percent": {"P 3p": 56, "Pa 5f": 28, "N 2p": 8, "Pa 6d": 4, "the rest": 3}, "shares_within_0.3_eV_of_the_conduction_band_bottom_percent": {"Pa 5f": 71, "Pa 6d": 24, "P 3p": 2, "the rest": 3}, "shares_of_the_highest_filled_state_percent": {"P 3p": 59, "Pa 5f": 26, "N 2p": 9, "Pa 6d": 5, "the rest": 2}, "shares_of_the_lowest_empty_state_percent": {"Pa 5f": 63, "Pa 6d": 33, "the rest": 4}}, "ground_state": {"method": "r²SCAN", "program": "our DFT code", "energy_above_hull_meV_per_atom": 0, "magnetic_order": "none"}, "notes_on_the_results": {"notes": ["The remaining notes are on the crystal's structure and ground state.", "In r²SCAN, a gap as narrow as this crystal's is often half the real one, or less."]}, "run_times": {"this_property": ["Our DFT code, r²SCAN single point with density of states (8 atoms, 256 k-points, 1,575-point k-mesh for the density of states): 6 s on 16 vCPUs (AMD EPYC)."]}}